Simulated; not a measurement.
{"formula": "NaSr2SbBr8", "space_group": "P2/m", "property": "Bader charges", "method": {"name": "r²SCAN+rVV10, with Bader's analysis of the density", "program": "our DFT code", "known_error": "In our tests on over 100 crystals, our DFT code's and VASP's mean charges of an element differed by 0.01 e in the median, and by about 0.3 e at most, in perchlorates, where our DFT code's match a calculation with all the electrons."}, "notes": ["Sites are numbered by element in the order of the structure's list, and are given only where an element's atoms differ by 0.05 e or more.", "A Bader charge is not an oxidation state: in a salt it's usually smaller, and in an alloy it also counts how the atoms share the space.", "Our own script averages the atoms' charges, and gives any maximum of the density on a bond between two like atoms of a non-metal or metalloid to those atoms.", "The values leave out spin–orbit coupling.", "The remaining notes are on the crystal's structure and ground state.", "The gap of a halide in r²SCAN+rVV10 is typically 25 to 35% too narrow, by our tests.", "With spin–orbit coupling a gap in r²SCAN+rVV10 is usually too narrow, so it needn't be nearer the real one than the gap without."], "values": {"mean_charges_e": {"Na": 0.88, "Sr": 1.59, "Sb": 1.48, "Br": -0.69}, "charges_of_unlike_sites_e": {"Br1": -0.8, "Br2": -0.67, "Br3": -0.65}, "mean_basin_volumes_Å3": {"Na": 10.0, "Sr": 19.6, "Sb": 20.6, "Br": 42.2}}, "structure": {"cell": {"a": 6.63, "b": 8.956, "c": 6.949, "beta": 90.74}, "sites": [["Na", "1a", 0, 0, 0], ["Sr", "2l", 0.5, 0.2442, 0.5], ["Sb", "1b", 0, 0.5, 0], ["Br", "2m", 0.2478, 0, 0.3382], ["Br", "2n", 0.2353, 0.5, 0.3441], ["Br", "4o", 0.2385, 0.267, 0.8582]], "relaxed_in": "r²SCAN+rVV10", "starting_structure": "a calculated one from the Alexandria database"}, "ground_state": {"method": "r²SCAN+rVV10", "program": "our DFT code", "energy_above_hull_meV_per_atom": 61, "magnetic_order": "none"}, "run_times": {"this_property": ["Our DFT code, r²SCAN+rVV10 single point with Bader charges (12 atoms, 96 k-points): 14 s on 16 vCPUs (Intel Xeon)."]}}